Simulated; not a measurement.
{"formula": "Mg3NiIn", "space_group": "C2/m", "property": "optical response and colour of a metal", "method": {"name": "r²SCAN", "program": "dft", "known_error": "In our tests on 21 metals, its reflectance near 633 nm missed the measured one by 4 percentage points in the median, but by 19 to 28 in copper, TiN and AuAl₂, and in an earlier test by 38 in VN."}, "notes": ["The spectrum is that of independent particles, without local fields or spin–orbit coupling. The free electrons' damping isn't calculated, but taken as 0.1 eV. The transitions between bands are smeared by 0.1 eV, and their lifetimes, which would smooth peaks and dips, are left out.", "A reflectance is a flat surface's at normal incidence, and the colour is that of its mirror reflection in daylight. They and ε are means over polarisations. The film is free-standing and has that mean ε, and the sunlight is AM1.5G. The sphere is far smaller than the wavelength, and a value for a range is a mean over photon energy.", "The lowest plasmon is taken as the first energy at which ε₁ rises through zero with an ε₂ under 2, or under 5 if that zero is sharp. The strongest peak of energy loss can lie far higher. Over 8 eV ε₁ often grazes zero, so the plasmon can be many eV wide, and another zero could have counted. Its energy hasn't been tested against measurement."], "values": {"unscreened_plasma_energy_of_free_electrons_eV": 4.93, "least_unscreened_plasma_energy_over_polarisations_eV": 4.39, "polarisation_of_plasmon_and_onset": "in the direction in which the crystal conducts best", "lowest_plasmon_eV": 11.43, "interband_onset_eV": null, "reflectance_percent": {"450 nm": 69, "550 nm": 67, "633 nm": 67, "650 nm": 68}, "permittivity_at_633_nm": {"ε1": -12, "ε2": 20}, "interband_ε2": {"0.5 eV": 71, "0.75 eV": 54, "1 eV": 43, "1.25 eV": 38, "1.5 eV": 30, "2 eV": 19, "3 eV": 9.5, "5 eV": 2.4}, "plasmonic_quality_−ε1/ε2_at_633_nm": 0.6, "colour_CIELAB": {"L*": 86, "a*": 0, "b*": -1, "C*": 1}, "sunlight_absorbed_by_an_opaque_piece_percent": 29, "daylight_through_a_10_nm_film_percent": 21, "width_of_hyperbolic_range_eV": 0.0, "absorption_of_a_small_sphere_in_water_um2_per_um3": {"400 to 700 nm": 14, "700 to 1350 nm": 3.7}, "mean_interband_ε2_from_800_to_2500_nm": 45}, "structure": {"cell": {"a": 10.258, "b": 7.816, "c": 6.95, "beta": 130.64}, "sites": [["Mg", "4i", 0.0488, 0, 0.2536], ["Mg", "8j", 0.2214, 0.3123, 0.1682], ["Ni", "4i", 0.2613, 0, 0.1338], ["In", "4i", 0.4188, 0, 0.6163]], "relaxed_in": "r²SCAN", "starting_structure": "a calculated one from the Alexandria database"}, "ground_state": {"method": "r²SCAN", "program": "dft", "energy_above_hull_meV_per_atom": 97, "magnetic_order": "none"}, "notes_on_the_results": {"notes": ["The free electrons' plasma energy is 4.93 eV (5.5 at 10° from c, 4.8 at 30° from a and 4.4 along b). The plasmon is given for light polarised in the direction in which the crystal conducts best. With the transitions between bands, the lowest plasmon lies at 11.43 eV, where that polarisation's ε₁ rises through zero and ε₂, with the free electrons' part, is 0.38.", "For light polarised in the direction in which the crystal conducts best, the ε₂ of the transitions between bands is already over 1 at 0.3 eV, the lowest energy that is looked at, so no onset is given. A clear window, in which it stays under 1 just above the plasmon, is looked for only where the plasmon lies under 5 eV.", "At 633 nm, by axis, ε is −17 + 20i nearly perpendicular to the bc plane, −11 + 23i along b and −8.0 + 16i at 4° from c. Depending on the polarisation, the reflectance runs from 62 to 73%, a contrast of 11 points.", "The absorption of a small sphere of it in water has no strong, clear peak between 0.5 and 5 eV, but rises to 211 μm² per μm³ by 5 eV. The sphere's plasmon needs ε₁ near −3.5 and a small ε₂."]}, "run_times": {"this_property": ["r²SCAN single point with independent-particle optics (10 atoms, 288 k-points, 144-point k-mesh for the optics, 136 bands, k·p interpolation between the k-points): 55 s on 16 vCPUs (Intel Xeon)."]}}